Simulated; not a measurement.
{"formula": "NiPdPuO6", "space_group": "P-31c", "property": "effective masses", "method": {"name": "r²SCAN+U without spin–orbit coupling or phonons, as the bare bands' conductivity masses, averaged over each edge's carriers at 300 K", "program": "The DFT code and BoltzTraP2 26.3.1"}, "notes": ["A carrier's mass is the harmonic mean over directions.", "The distance to the next band is the least at one k-point, among the states within 0.1 eV of the edge.", "A density-of-states mass is that of one band with both spins which would hold as many carriers.", "The moments are held in their order, which a real crystal may have lost at 300 K. Another order, even of nearly the same energy, can halve or double a heavy mass.", "These masses can depend strongly on the U, and with the same U two codes differed by a quarter in one of our tests. Real carriers in such a crystal may hop as small polarons, which are left out.", "In reality an actinide's 5f bands are much changed by spin–orbit coupling and by correlation, which are left out, so the figures for any edge that is made of them are only a rough guide.", "Coordinates of k are in the reciprocal axes of the conventional cell.", "The remaining notes are on the crystal's structure and ground state.", "A partly filled 5f shell has several states in r²SCAN, and a calculation can end in one that is up to 0.1 eV per atom above the lowest, with another gap and another ranking of the magnetic orders.", "r²SCAN puts the filled 5f levels of plutonium too high and the empty ones too low, so the real gap may be much wider than r²SCAN's, as it was by 1.5 to 2 eV in our tests of three dioxides.", "With spin–orbit coupling a gap in r²SCAN+U is usually too narrow, so it needn't be nearer the real one than the gap without.", "r²SCAN+U can choose the wrong magnetic order, or give one to a crystal that really has none."], "caution": "Some of these results are doubtful; see the notes after them.", "structure": {"cell": {"a": 5.176, "c": 8.914}, "sites": [["Ni", "2b", 0, 0, 0], ["Pd", "2c", "1/3", "2/3", 0.25], ["Pu", "2d", "2/3", "1/3", 0.25], ["O", "12i", -0.0085, 0.3324, 0.6271]], "relaxed_in": "r²SCAN+U (U = 2.4 eV on Ni)", "starting_structure": "a calculated one from the Alexandria database"}, "values": {"electron_mass_mₑ": 8.8, "electron_masses_by_direction_mₑ": {"in the ab plane": 6.2, "along c": 50}, "electron_density_of_states_mass_mₑ": 8.2, "effective_density_of_conduction_states_at_300_K_per_cm3": 5.9e+20, "conduction_bottom_at": "Γ", "distance_to_the_next_conduction_band_of_its_spin_eV": 0.0, "distance_to_the_conduction_bottom_of_the_other_spin_eV": 0.42, "hole_mass_mₑ": 4.7, "hole_masses_by_direction_mₑ": {"in the ab plane": 3.4, "along c": 16}, "hole_density_of_states_mass_mₑ": 7.7, "effective_density_of_valence_states_at_300_K_per_cm3": 5.4e+20, "valence_top_at": "near k = (0.32, 0.29, 0.44)", "distance_to_the_next_valence_band_of_its_spin_eV": 0.0, "distance_to_the_valence_top_of_the_other_spin_eV": 0.87}, "ground_state": {"method": "r²SCAN+U", "program": "dft", "energy_above_hull_meV_per_atom": 97, "magnetic_order": "ferromagnetic"}, "notes_on_the_results": {"notes": ["Spin–orbit coupling, which is left out, takes much of r²SCAN+U's gap, so the real masses may be far from these, and even several times lighter.", "Two bands of one spin meet at the conduction bottom, to within 5 meV.", "The gap of these bands, 0.56 eV, is well under HSE06's, 1.99, so their edges may be other states than the real ones, or have other shapes.", "The real crystal may be a metal, without these band edges.", "The interpolation failed our checks on a uniform k-mesh of 320 points, so these masses are from one of 847, with any finer points near the band edges.", "The remaining notes are on the crystal's structure and ground state.", "The ground state's moments on plutonium are the spins alone, without the orbital moments that spin–orbit coupling brings. The real moments on plutonium, and their order, may be quite different, or they may vanish."], "on_the_method": {"known_error": "We have no test on magnets or on bands as narrow as its electrons' and holes', whose masses depend strongly on the functional and the U, and whose real carriers often hop as small polarons."}}, "run_times": {"this_property": ["r²SCAN+U single point with band energies, 11 runs (18 atoms, 600 k-points, spin-polarised): from 73 s (bands at 132 k-points) to 2.4 min (bands at 320 k-points) on 16 vCPUs (Intel Xeon), summing to 20 min.", "BoltzTraP2, band interpolation and Boltzmann transport, 2 runs (18 atoms, 11 bands): 4 s (132 irreducible k-points) and 13 s (514 irreducible k-points) on 4 vCPUs (AMD EPYC).", "Together these used 5.3 vCPU-hours."]}}